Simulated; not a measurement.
{"formula": "Ca2Ni3CuGe4", "space_group": "P-4m2", "property": "Bader charges", "method": {"name": "r²SCAN, with Bader's analysis of the density", "program": "our DFT code", "known_error": "In our tests on over 100 crystals, our DFT code's and VASP's mean charges of an element differed by 0.01 e in the median, and by about 0.3 e at most, in perchlorates, where our DFT code's match a calculation with all the electrons."}, "notes": ["Sites are numbered by element in the order of the structure's list, and are given only where an element's atoms differ by 0.05 e or more.", "A Bader charge is not an oxidation state: in a salt it's usually smaller, and in an alloy it also counts how the atoms share the space.", "Our own script averages the atoms' charges, and gives any maximum of the density on a bond between two like atoms of a non-metal or metalloid to those atoms.", "Electrons between the atoms, as in an electride, count as an atom's unless the density has a maximum there."], "values": {"mean_charges_e": {"Ca": 1.4, "Ni": -0.45, "Cu": -0.19, "Ge": -0.32}, "charges_of_unlike_sites_e": {"Ni1": -0.3, "Ni2": -0.52, "Ge1": -0.17, "Ge2": -0.18, "Ge3": -0.46}, "mean_basin_volumes_Å3": {"Ca": 13.1, "Ni": 15.4, "Cu": 14.8, "Ge": 19.1}}, "structure": {"cell": {"a": 4.107, "c": 9.694}, "sites": [["Ca", "2g", 0, 0.5, 0.2497], ["Ni", "1a", 0, 0, 0], ["Ni", "2g", 0, 0.5, 0.6246], ["Cu", "1b", 0.5, 0.5, 0], ["Ge", "1c", 0.5, 0.5, 0.5], ["Ge", "1d", 0, 0, 0.5], ["Ge", "2g", 0, 0.5, 0.8693]], "relaxed_in": "r²SCAN", "starting_structure": "a calculated one from the Alexandria database"}, "ground_state": {"method": "r²SCAN", "program": "our DFT code", "energy_above_hull_meV_per_atom": 29, "magnetic_order": "none"}, "run_times": {"this_property": ["Our DFT code, r²SCAN single point with Bader charges (10 atoms, 576 k-points): 50 s on 4 vCPUs (AMD EPYC)."]}}